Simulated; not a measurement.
{"formula": "BaSn2", "space_group": "P6_3/mmc", "property": "electric field gradients and quadrupole couplings", "method": {"name": "r²SCAN", "program": "dft", "known_error": "In our tests on 74 crystals, 83 quadrupole couplings of various elements lay typically 10% from the measured ones, and within 25% four times in five, though small ones can be far off."}, "notes": ["The gradients are for atoms at rest. Vzz is the tensor's principal value of largest size. A coupling is the size of eQVzz/h, for the isotope's tabulated quadrupole moment Q (Stone, IAEA, INDC(NDS)-0833, 2021). A site's number counts its element's sites in the structure's order.", "Spin–orbit coupling is left out, which can move the gradients at and beside Sn. In our tests it moved some heavy elements' by next to nothing, and Bi's in Bi₂Se₃ by over half."], "caution": "Some of these results are doubtful; see the notes after them.", "values": {"sites": {"Ba1": {"Vzz_1e21_V_per_m2": 3.13, "asymmetry": 0.0, "Vzz_axis": "along c", "isotope": "137Ba", "quadrupole_coupling_size_MHz": 17.9, "highest_NQR_line_MHz": 8.94}, "Ba2": {"Vzz_1e21_V_per_m2": -0.23, "asymmetry": 0.0, "Vzz_axis": "along c", "isotope": "137Ba", "quadrupole_coupling_size_MHz": 1.33, "highest_NQR_line_MHz": 0.665}, "Sn1": {"Vzz_1e21_V_per_m2": -7.99, "asymmetry": 0.0}, "Sn2": {"Vzz_1e21_V_per_m2": -8.05, "asymmetry": 0.0}}}, "structure": {"cell": {"a": 4.687, "c": 22.74}, "sites": [["Ba", "2a", 0, 0, 0], ["Ba", "2b", 0, 0, 0.25], ["Sn", "4f", "1/3", "2/3", 0.0986], ["Sn", "4f", "1/3", "2/3", 0.6493]], "relaxed_in": "r²SCAN", "starting_structure": "a calculated one from the Alexandria database"}, "ground_state": {"method": "r²SCAN", "program": "dft", "energy_above_hull_meV_per_atom": 24, "magnetic_order": "none"}, "notes_on_the_results": {"notes": ["At Sn1 and Sn2, a coarser mesh of k-points may change the gradient by up to a quarter, or by 0.04 × 10²¹ V/m² where it is small.", "The remaining notes are on the crystal's structure and ground state.", "The crystal lies 24 meV per atom above another structure of this formula, a measured one (COD 8102994) in space group P-3m1."]}, "run_times": {"this_property": ["r²SCAN single point with electric field gradients (12 atoms, 588 k-points): 12 s on 16 vCPUs (Intel Xeon).", "r²SCAN single point with electric field gradients (12 atoms, 363 k-points): 46 s on 4 vCPUs (Intel Xeon).", "Together these used 6.3 vCPU-minutes."]}}